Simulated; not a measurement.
{"title": "Infrared bands before and after a step. First ligand exchange, on α-cristobalite SiO₂(101) with 2.4 OSiMe₃ and 2.4 OH per nm²: SiMe₃(NMe₂) binds at O–H and loses NMe₂ as HNMe₂", "sort": "first ligand exchange", "process": "Steps of this sort occur in an inhibitor's adsorption for area-selective deposition. These molecules and this surface are one of many combinations that were calculated for comparison, and need not be a working process.", "equation": "O–H* + SiMe₃(NMe₂) → O–SiMe₃* + HNMe₂", "notation": "A star marks what is bound to the surface. Me is methyl and NMe₂ is dimethylamido.", "surface": "α-cristobalite SiO₂(101) with 2.4 OSiMe₃ and 2.4 OH per nm²", "molecules": ["SiMe₃(NMe₂), (dimethylamino)trimethylsilane (DMATMS)", "HNMe₂, dimethylamine"], "series": [{"series": "on several surfaces: SiMe₃(NMe₂) binds at X–H and loses NMe₂ as HNMe₂", "what_changes": "the surface", "here": "α-cristobalite SiO₂(101) with 2.4 OSiMe₃ and 2.4 OH per nm²"}], "method": {"structures": "The slab was cut from the bulk crystal, with two sheets of tetrahedra. Its lowest layers are held at the bulk's places, and their cut bonds are capped with H. Its top was annealed with the learned potential PET-MAD-S 1.6, and r²SCAN+rVV10 then chose among several forms. SiMe₃ took the place of H in half of the silanols. The cell has r²SCAN+rVV10's own lattice constants. The groups are crowded, and this is one of several ways to place them. A learned potential (or in a few steps a rule) proposed the step's product, and r²SCAN+rVV10 in our DFT code relaxed it and the surface before the step. Lower forms may exist. The periodic cell is 12.86 by 12.86 Å at 99°, with about 10 Å of vacuum along z. For this record each method relaxed all but the 40 held atoms again, in that same cell, by our quasi-Newton optimiser on VASP's forces, to 0.015 eV/Å unless a doubt says otherwise.", "dft": "Plane-wave PAW DFT in VASP 6.6.1, with a cutoff of 520 eV, the Γ point alone, Gaussian smearing of 0.01 eV, a dipole correction, and no spin unless a note says so. A value is r²SCAN+rVV10's unless it names another method.", "vibrations": "Each method's force constants are from central differences of its forces, at ±0.03 Å, or ±0.015 Å for an H on C, N, O, F or another H. Only the atoms whose positions are listed move: the added and the reacting groups, some other groups whose bond to H the step stretches, shortens or turns, and some of the atoms that hold them. The others are held in place, and atoms that a translation of the slab relates share their constants.", "bands": "A band gathers nearby modes with one assignment, and gives their summed intensity and their mean wavenumber, weighted by the intensities of r²SCAN+rVV10's modes. Another method's modes, and those with every moving H replaced by D, are matched by overlap, and left out where that is poor. Modes under 300 cm⁻¹ aren't given, nor the slab's own, nor most that are dark because like groups move out of phase. A band's coupling is the kinetic energy that the held neighbours would have as free masses, as a share of its own. It's stated from 4%, where the band is less sure, and the band is left out from 8%, or from 30% for a ligand's own motion. Some that are given still lie among the slab's own phonons, and would mix with them.", "assignments": "Our code makes the assignments, by each bond's share of the potential energy and the bends' kinetic energies. Shares are rough for bends, and for bonds in a ring or a bridge, so a name with a share under half is unsure too. “On” lists a group's bonded neighbours, and a dash says nothing of a bond's order. Symmetric and antisymmetric compare a bridge's bonds to like atoms, and otherwise the like bonds of the atom that is named first. A skeletal bend changes the directions of the named atom's bonds to heavy atoms. Its share is scaled down above 1100 cm⁻¹, where such motion is mostly recoil. A force constant is the Cartesian one between the bond's two atoms, along the bond, and not a valence one.", "intensities": "An intensity is the usual double-harmonic one, per mole of cells, for only the named directions of the field. The normal one is from the slope of the whole cell's dipole, so it includes the slab's screening, and is that for a field in the vacuum. That slope is found from the forces in fields of ±0.1 V/Å in PBEsol, and otherwise from the displacements. The in-plane one sums both directions, from PBEsol's Born charges by perturbation theory, with no dipole correction. These are rough on so few k-points, and what their sum misses zero by is taken off the slab's own heavy atoms. ", "anharmonicity": "“With anharmonicity” is an estimate for stretches of H, which takes each bond as a Morse oscillator whose exponent is from DFT's forces at ±0.06 Å, with one exponent for all of a carbon's H. It's rough for hydrogen-bonded groups."}, "known_errors": ["Against 27 measured bands of groups on oxides and nitrides, mostly as powders or films, r²SCAN+rVV10's wavenumbers (with anharmonicity for stretches of H, and otherwise harmonic) are a median 1.5% off, or 27 cm⁻¹, with 11 too high. 25 are within 6%, and the worst is 9% off. Of 24 differences of 20 cm⁻¹ or more between like bands, 19 have the right sign, and their median error is 60%. 2 more measured bands couldn't be matched with a calculated one. 1 hadn't finished, and couldn't turn the verdict. That missed our marks, which were a median of 2.5%, nine in ten within 6%, four signs in five, and differences to 50%.", "Intensities weren't checked on surfaces. In 21 measured bands of 8 small gases, r²SCAN+rVV10's are a median 18% off, and lie between 0.7 and 1.6 times the measured ones, which are themselves unsure by 10 to 20%.", "On 10 structures, letting one more shell of atoms move moved the bands above 1200 cm⁻¹ by a median of under 0.1% (at most 0.9%), and moved or split the lower ones by a median 0.7% (at most 7.4%). The former's intensities of over 10 km/mol changed by a median of under 1% (at most 87%).", "On 10 structures, a cutoff of 800 eV with finer grids (or on a metal a finer k-mesh and semicore shells) moved the bands above 1200 cm⁻¹ by a median 0.4% (at most 0.9%), and moved or split the lower ones by a median 0.2% (at most 2.1%). The former's intensities of over 10 km/mol changed by a median 3% (at most 25%).", "Wavenumbers are unscaled, and are for this one structure at rest, with its periodic images moving in phase. Overtones, Fermi resonances, line widths, temperature, other conformers and sites, and coupling to groups that are held are all left out."], "before_the_step": {"moving_atoms": "Si₃C₂H₇O", "modes_given": "19 of 39", "bands": [{"assignment": "O–H stretch of OH on Si", "at": "O100", "modes": 1, "harmonic_per_cm": {"r²SCAN+rVV10": 3801, "rev-vdW-DF2": 3669, "PBEsol": 3697}, "with_anharmonicity_per_cm": 3614, "harmonic_with_D_per_cm": 2768, "bond_Å": {"r²SCAN+rVV10": 0.963, "rev-vdW-DF2": 0.974, "PBEsol": 0.973}, "force_constant_eV_per_Å2": 49.6}, {"assignment": "antisymmetric C–H stretch of CH₃ on Si", "at": "C107 C143", "modes": 4, "harmonic_per_cm": {"r²SCAN+rVV10": 3103, "rev-vdW-DF2": 3016, "PBEsol": 3040}, "range_per_cm": [3079, 3121], "by_field_per_cm": {"normal": 3086, "in_plane": 3112}, "with_anharmonicity_per_cm": 2977, "harmonic_with_D_per_cm": 2294, "normal_intensity_km_per_mol": {"r²SCAN+rVV10": 7.8, "rev-vdW-DF2": 6.5, "PBEsol": 3.6}, "in_plane_intensity_km_per_mol": {"PBEsol": 15}, "bond_Å": {"r²SCAN+rVV10": 1.094, "rev-vdW-DF2": 1.102, "PBEsol": 1.103}, "force_constant_eV_per_Å2": 30.2}, {"assignment": "symmetric C–H stretch of CH₃ on Si", "at": "C107 C143", "modes": 2, "harmonic_per_cm": {"r²SCAN+rVV10": 3015, "rev-vdW-DF2": 2933, "PBEsol": 2949}, "range_per_cm": [3008, 3019], "with_anharmonicity_per_cm": 2889, "harmonic_with_D_per_cm": 2167, "normal_intensity_km_per_mol": {"r²SCAN+rVV10": 1.2, "rev-vdW-DF2": 1.4, "PBEsol": 1.1}, "in_plane_intensity_km_per_mol": {"PBEsol": 2.9}, "bond_Å": {"r²SCAN+rVV10": 1.095, "rev-vdW-DF2": 1.104, "PBEsol": 1.104}, "force_constant_eV_per_Å2": 30.0}, {"assignment": "antisymmetric deformation of CH₃ on Si", "at": "C107 C143", "modes": 4, "harmonic_per_cm": {"r²SCAN+rVV10": 1449, "rev-vdW-DF2": 1409, "PBEsol": 1385}, "range_per_cm": [1440, 1456], "harmonic_with_D_per_cm": 1046, "normal_intensity_km_per_mol": {"r²SCAN+rVV10": 3.2, "rev-vdW-DF2": 2.9, "PBEsol": 3.8}, "in_plane_intensity_km_per_mol": {"PBEsol": 9.3}}, {"assignment": "umbrella of CH₃ on Si", "at": "C107 C143", "modes": 2, "harmonic_per_cm": {"r²SCAN+rVV10": 1266, "rev-vdW-DF2": 1237, "PBEsol": 1208}, "harmonic_with_D_per_cm": 1006, "normal_intensity_km_per_mol": {"r²SCAN+rVV10": 1.7, "rev-vdW-DF2": 1.5, "PBEsol": 2.2}, "in_plane_intensity_km_per_mol": {"PBEsol": 110}}, {"assignment": "Si–O stretch of OH on Si", "at": "O100", "share_percent": 78, "mixed_with": "motion of the slab's own bonds (18%)", "modes": 1, "harmonic_per_cm": {"r²SCAN+rVV10": 957, "rev-vdW-DF2": 928, "PBEsol": 937}, "harmonic_with_D_per_cm": 935, "bond_Å": {"r²SCAN+rVV10": 1.623, "rev-vdW-DF2": 1.636, "PBEsol": 1.631}, "force_constant_eV_per_Å2": 27.7}, {"assignment": "bend of OH on Si", "at": "O100", "share_percent": 69, "mixed_with": "Si–O stretch of OH on Si (15%); motion of the slab's own bonds (15%)", "coupling_percent": 5, "modes": 1, "harmonic_per_cm": {"r²SCAN+rVV10": 861, "rev-vdW-DF2": 845, "PBEsol": 842}}, {"assignment": "rock of CH₃ on Si", "at": "C107 C143", "mixed_with": "motion of the slab's own bonds (14%)", "coupling_percent": 7, "modes": 4, "harmonic_per_cm": {"r²SCAN+rVV10": 790, "rev-vdW-DF2": 775, "PBEsol": 761}, "range_per_cm": [784, 801], "harmonic_with_D_per_cm": 670}], "strongest_left_out_for_their_coupling": ["torsion of OH on Si", "Si–C stretch of CH₃ on Si"], "agreement": "rev-vdW-DF2's wavenumbers lie a mean 2.6% below r²SCAN+rVV10's, and it agrees on the order of 5 of 5 pairs of bands 20 to 200 cm⁻¹ apart. PBEsol's wavenumbers lie a mean 3.0% below r²SCAN+rVV10's, and it agrees on the order of 5 of 5 pairs of bands 20 to 200 cm⁻¹ apart."}, "after_the_step": {"moving_atoms": "Si₄C₅H₁₅O", "modes_given": "44 of 75", "bands": [{"assignment": "antisymmetric C–H stretch of CH₃ on Si", "at": "C107 C143 C162 C166 C170", "modes": 10, "harmonic_per_cm": {"r²SCAN+rVV10": 3105, "rev-vdW-DF2": 3021, "PBEsol": 3041}, "range_per_cm": [3083, 3139], "by_field_per_cm": {"normal": 3095, "in_plane": 3111}, "with_anharmonicity_per_cm": 2979, "harmonic_with_D_per_cm": 2295, "normal_intensity_km_per_mol": {"r²SCAN+rVV10": 14, "rev-vdW-DF2": 12, "PBEsol": 6.5}, "in_plane_intensity_km_per_mol": {"PBEsol": 28}, "bond_Å": {"r²SCAN+rVV10": 1.093, "rev-vdW-DF2": 1.102, "PBEsol": 1.103}, "force_constant_eV_per_Å2": 30.3}, {"assignment": "symmetric C–H stretch of CH₃ on Si", "at": "C107 C143 C162 C166 C170", "modes": 5, "harmonic_per_cm": {"r²SCAN+rVV10": 3019, "rev-vdW-DF2": 2939, "PBEsol": 2952}, "range_per_cm": [3008, 3028], "by_field_per_cm": {"normal": 3022, "in_plane": 3017}, "with_anharmonicity_per_cm": 2893, "harmonic_with_D_per_cm": 2171, "normal_intensity_km_per_mol": {"r²SCAN+rVV10": 7.1, "rev-vdW-DF2": 8.1, "PBEsol": 6.4}, "in_plane_intensity_km_per_mol": {"PBEsol": 9.5}, "bond_Å": {"r²SCAN+rVV10": 1.094, "rev-vdW-DF2": 1.103, "PBEsol": 1.104}, "force_constant_eV_per_Å2": 30.0}, {"assignment": "antisymmetric deformation of CH₃ on Si", "at": "C107 C143 C162 C166 C170", "modes": 10, "harmonic_per_cm": {"r²SCAN+rVV10": 1444, "rev-vdW-DF2": 1405, "PBEsol": 1380}, "range_per_cm": [1425, 1462], "by_field_per_cm": {"normal": 1452, "in_plane": 1442}, "harmonic_with_D_per_cm": 1041, "normal_intensity_km_per_mol": {"r²SCAN+rVV10": 7.8, "rev-vdW-DF2": 7.3, "PBEsol": 9.1}, "in_plane_intensity_km_per_mol": {"PBEsol": 44}}, {"assignment": "umbrella of CH₃ on Si", "at": "C107 C143 C162 C166 C170", "modes": 5, "harmonic_per_cm": {"r²SCAN+rVV10": 1262, "rev-vdW-DF2": 1235, "PBEsol": 1207}, "range_per_cm": [1257, 1272], "harmonic_with_D_per_cm": 1004, "normal_intensity_km_per_mol": {"r²SCAN+rVV10": 22, "rev-vdW-DF2": 18, "PBEsol": 23}, "in_plane_intensity_km_per_mol": {"PBEsol": 190}}, {"assignment": "antisymmetric Si–O stretch of O on two Si", "at": "O100", "modes": 1, "harmonic_per_cm": {"r²SCAN+rVV10": 1077, "rev-vdW-DF2": 1035, "PBEsol": 1050}, "harmonic_with_D_per_cm": 1078, "bond_Å": {"r²SCAN+rVV10": 1.624, "rev-vdW-DF2": 1.637, "PBEsol": 1.633}, "force_constant_eV_per_Å2": 26.0}, {"assignment": "rock of CH₃ on Si", "at": "C162 C166 C170", "share_percent": 74, "modes": 3, "harmonic_per_cm": {"r²SCAN+rVV10": 859, "rev-vdW-DF2": 843, "PBEsol": 832}, "range_per_cm": [852, 878], "by_field_per_cm": {"normal": 871, "in_plane": 858}, "harmonic_with_D_per_cm": 750}, {"assignment": "rock of CH₃ on Si", "at": "C107 C143", "share_percent": 73, "mixed_with": "antisymmetric Si–C stretch of CH₃ on Si (11%); motion of the slab's own bonds (10%)", "coupling_percent": 5, "modes": 6, "harmonic_per_cm": {"r²SCAN+rVV10": 778, "rev-vdW-DF2": 765, "PBEsol": 753}, "range_per_cm": [754, 799], "by_field_per_cm": {"normal": 784, "in_plane": 778}, "harmonic_with_D_per_cm": 655}, {"assignment": "antisymmetric Si–C stretch of CH₃ on Si", "at": "C166 C170", "share_percent": 47, "mixed_with": "rock of CH₃ on Si (44%)", "modes": 1, "harmonic_per_cm": {"r²SCAN+rVV10": 702, "rev-vdW-DF2": 685, "PBEsol": 676}, "harmonic_with_D_per_cm": 567, "normal_intensity_km_per_mol": {"r²SCAN+rVV10": 0.0, "rev-vdW-DF2": 0.0, "PBEsol": 0.4}, "bond_Å": {"r²SCAN+rVV10": 1.864, "rev-vdW-DF2": 1.876, "PBEsol": 1.869}, "force_constant_eV_per_Å2": 14.9}, {"assignment": "rock of CH₃ on Si", "at": "C162 C166 C170", "share_percent": 60, "mixed_with": "antisymmetric Si–C stretch of CH₃ on Si (20%)", "coupling_percent": 11, "modes": 2, "harmonic_per_cm": {"r²SCAN+rVV10": 677, "rev-vdW-DF2": 668, "PBEsol": 654}, "range_per_cm": [676, 681], "harmonic_with_D_per_cm": 519, "normal_intensity_km_per_mol": {"r²SCAN+rVV10": 0.3, "rev-vdW-DF2": 0.7, "PBEsol": 0.5}}, {"assignment": "symmetric Si–C stretch of CH₃ on Si", "at": "C162 C166 C170", "share_percent": 79, "coupling_percent": 6, "modes": 1, "harmonic_per_cm": {"r²SCAN+rVV10": 605, "rev-vdW-DF2": 585, "PBEsol": 592}, "harmonic_with_D_per_cm": 550, "bond_Å": {"r²SCAN+rVV10": 1.864, "rev-vdW-DF2": 1.875, "PBEsol": 1.867}, "force_constant_eV_per_Å2": 14.9}], "strongest_left_out_for_their_coupling": ["Si–C stretch of CH₃ on Si", "symmetric Si–O stretch of O on two Si", "skeletal bend at Si on three C and O"], "agreement": "rev-vdW-DF2's wavenumbers lie a mean 2.5% below r²SCAN+rVV10's, and it agrees on the order of 12 of 12 pairs of bands 20 to 200 cm⁻¹ apart. PBEsol's wavenumbers lie a mean 3.1% below r²SCAN+rVV10's, and it agrees on the order of 12 of 12 pairs of bands 20 to 200 cm⁻¹ apart."}, "difference_spectrum": {"about": "r²SCAN+rVV10's harmonic spectrum of the moving groups alone, after the step less before, for a field along the normal, with Gaussian lines 20 cm⁻¹ wide at half height. These are its largest peaks above 1140 cm⁻¹ that come from the bands given, each as the km/mol of one line of the same height. A band that only shifts makes a loss beside a gain, though one of the two can be too low or too weak to be listed. Gases aren't included. Nor are any groups that were held, whose intensities can change by as much or more, as an adsorbate screens or turns them.", "peaks": [{"per_cm": 3801, "mostly": "O–H stretch of OH on Si"}, {"per_cm": 3089, "mostly": "antisymmetric C–H stretch of CH₃ on Si"}, {"per_cm": 3070, "loss": 1.1, "mostly": "antisymmetric C–H stretch of CH₃ on Si"}, {"per_cm": 3023, "gain": 5.0, "mostly": "symmetric C–H stretch of CH₃ on Si"}, {"per_cm": 1447, "gain": 2.9, "mostly": "antisymmetric deformation of CH₃ on Si"}, {"per_cm": 1263, "mostly": "umbrella of CH₃ on Si"}], "held_groups": "By PBEsol's forces in fields of ±0.1 V/Å, and with each bond as a local mode, the held bonds' stretches' summed normal intensity goes from 24 to 24 km/mol for 30 C–H and from 28 to 12 km/mol for 3 O–H."}, "run_times": ["r²SCAN+rVV10 relaxation in VASP, after a rough warm-up in PBEsol, 2 runs (160 to 172 atoms): 508 to 804 s each on 32 vCPUs (AMD EPYC).", "r²SCAN+rVV10 force constants and dipole derivatives by finite differences in VASP, after a rough warm-up in PBEsol, 15 runs (160 to 172 atoms): 1,375 to 7,469 s each on 32 vCPUs (AMD EPYC, Intel Xeon).", "rev-vdW-DF2 relaxation in VASP, after a rough warm-up in PBEsol, 2 runs (160 to 172 atoms): 1,578 to 2,440 s each on 16 vCPUs (AMD EPYC).", "rev-vdW-DF2 force constants and dipole derivatives by finite differences in VASP, after a rough warm-up in PBEsol, 12 runs (160 to 172 atoms): 1,303 to 8,317 s each on 16 vCPUs (AMD EPYC, Intel Xeon).", "PBEsol relaxation in VASP, after a rough warm-up in PBEsol, 2 runs (160 to 172 atoms): 1,047 to 1,132 s each on 16 vCPUs (AMD EPYC).", "PBEsol force constants and dipole derivatives by finite differences in VASP, after a rough warm-up in PBEsol, 12 runs (160 to 172 atoms): 566 to 4,384 s each on 16 vCPUs (AMD EPYC, Intel Xeon).", "PBEsol Born charges by perturbation theory in VASP, after a rough warm-up in PBEsol, 2 runs (160 to 172 atoms): 3,870 to 9,945 s each on 16 vCPUs (AMD EPYC, Intel Xeon).", "PBEsol forces in two fields along the normal in VASP, after a rough warm-up in PBEsol, 2 runs (160 to 172 atoms): 492 to 529 s each on 16 vCPUs (AMD EPYC)."]}